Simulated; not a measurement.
{"formula": "KIn(TeO3)2", "space_group": "Pnma", "property": "relaxed structure and ground state", "method": {"name": "PBE0", "program": "dft", "in_general": "The crystal is relaxed with density functional theory in a plane-wave PAW code, using PBE0, a hybrid functional with a quarter of exact exchange, with spin. DFT starts from a learned potential's guess (PET-MAD or PET-OMat) where that lies near the starting structure, and from the starting structure too where the guess goes far. A few collinear magnetic orders are tried wherever a moment survives, and the relaxation keeps the starting symmetry unless such an order lowers it. All this is at 0 K, for perfectly ordered crystals, without zero-point energy, spin–orbit coupling, a Hubbard U or long-range dispersion forces. Here r²SCAN relaxes each crystal first and searches its magnetic orders. PBE0 then relaxes it again on a coarser k-mesh, and its energy is corrected to the usual mesh by the change that r²SCAN shows between the two. In HSE06, where we tested it, that leaves an error of about 2 meV per atom in an insulator, and up to 20 in a metal. Where both functionals give a crystal no moments and a gap of over 0.15 eV, and r²SCAN shows that the coarser mesh displaces its structure, that is corrected in the same way."}, "structure": {"cell": {"a": 13.477, "b": 5.837, "c": 8.514}, "sites": [["K", "4c", 0.123, 0.25, -0.0048], ["In", "4c", 0.4021, 0.25, 0.7946], ["Te", "4c", 0.1992, 0.25, 0.5145], ["Te", "4c", 0.4295, 0.25, 0.2098], ["O", "4c", 0.3343, 0.25, 0.5638], ["O", "4c", 0.485, 0.25, 0.0105], ["O", "8d", 0.0008, 0.5088, 0.7984], ["O", "8d", 0.2048, 0.0045, 0.3755]], "relaxed_in": "PBE0", "starting_structure": "a measured one from the Crystallography Open Database", "before_relaxation": {"space_group": "Pnma", "cell": {"a": 13.304, "b": 5.834, "c": 8.251}, "sites": [["K", "4c", 0.1306, 0.25, 0.005], ["In", "4c", 0.4074, 0.25, 0.7878], ["Te", "4c", 0.1974, 0.25, 0.5109], ["Te", "4c", 0.4248, 0.25, 0.214], ["O", "4c", 0.3361, 0.25, 0.5518], ["O", "4c", 0.4877, 0.25, 0.0118], ["O", "8d", 0.006, 0.5072, 0.8063], ["O", "8d", 0.2014, 0.0056, 0.3662]]}}, "values": {"volume_Å3_per_atom": 16.74, "density_g_per_cm3": 5.01, "formation_energy_eV_per_atom": -1.351, "band_gap_eV": 5.01, "least_direct_gap_eV": 5.01, "magnetic_order": "none"}, "measured": ["Measured at 298 K: a = 13.304 Å, b = 5.834 Å and c = 8.251 Å (Bae et al., Inorganic Chemistry, 2014; COD 4341255). The relaxed volume is 4.6% larger. In the measured cell, the relaxed fractional coordinates put every atom within 0.13 Å of its measured place."], "notes_on_the_results": {"notes": ["Relaxed KIn(TeO₃)₂: space group Pnma, 40 atoms in the primitive cell, 16.74 Å³ per atom, 5.01 g/cm³", "Neighbours: K has 8 O at 2.79 to 3.03 Å. In has 6 O at 2.15 to 2.18 Å [InO₆ octahedron, angles 86 to 94°]. Te1 and Te2 have 3 O at 1.85 to 1.87 Å [TeO₃ trigonal pyramid]. O1 and O3 have 1 Te at 1.85 to 1.87 Å, 1 In at 2.16 to 2.17 Å (Te–O–In 128 to 134°) and 2 K at 2.79 to 3.03 Å. O2 has 1 Te at 1.85 Å and 1 In at 2.15 Å (Te–O–In 125°). O4 has 1 Te at 1.86 Å, 1 In at 2.18 Å (Te–O–In 134°) and 1 K at 2.94 Å. The shortest K–In distance is 3.87 Å.", "Formation energy: −1.351 eV per atom, from bcc K (space group Im-3m), tetragonal In (space group I4/mmm), trigonal Te (space group P3_121) and O₂ molecules.", "Magnetism: no moments.", "r²SCAN had relaxed the crystal to 16.28 Å³ per atom.", "Band gap (PBE0): 5.01 eV, direct, at Γ. On this structure r²SCAN's gap is 3.51 eV, and direct."]}, "run_times": {"this_calculation": ["The learned potential PET-MAD, first guess at the structure, which DFT may not use (40 atoms): 16 s on 4 vCPUs (AMD EPYC).", "r²SCAN single point, 3 runs (40 atoms): from 10 s to 11 s (both of those: 60 k-points) on 16 vCPUs (AMD EPYC), summing to 32 s.", "r²SCAN single point (40 atoms, 6 k-points): 12 s on 4 vCPUs (AMD EPYC).", "r²SCAN relaxation (40 atoms, 18 k-points, 7 steps): 14 s on 16 vCPUs (AMD EPYC).", "PBE0 relaxation (40 atoms, 6 k-points, 7 steps): 97 s on 16 vCPUs (AMD EPYC).", "r²SCAN single point with band energies, 2 runs (40 atoms, 18 k-points): 23 s (bands at 80 k-points) and 27 s (bands at 7 k-points) on 16 vCPUs (AMD EPYC).", "PBE0 single point (40 atoms, 18 k-points): 61 s on 32 vCPUs (Intel Xeon).", "Together these used 86 vCPU-minutes."]}}